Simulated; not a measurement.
{"formula": "BaCuSbSe3", "space_group": "P2_1/m", "property": "refractive index and optical absorption", "method": {"name": "r²SCAN+rVV10 by independent particles, moved to HSE06's gap, without excitons, local fields, phonons or spin–orbit coupling", "program": "dft", "known_error": "In our tests on 54 crystals with direct gaps over 1.2 eV, it missed the refractive index measured below the gap by 3% on average, while Abbe numbers were about a quarter too high, and absorption near the edge was often only half the measured."}, "notes": ["If p, d or f levels of Sb form a band edge, spin–orbit coupling mixes them, which can brighten a weak or forbidden transition, though not one that parity forbids, and can shrink the spread between polarisations.", "The onsets share the error of HSE06's gap. In our tests on 80 compounds of Cu or Ag, HSE06 missed the measured gap by 0.35 eV on average, and was usually too narrow.", "Coordinates of k are in the reciprocal axes of the conventional cell.", "The remaining notes are on the crystal's structure and ground state.", "r²SCAN+rVV10 puts Cu's and Ag's filled d levels too high, so such a compound's gap is typically 0.6 to 1.1 eV too narrow, and can close."], "caution": "Some of these results are doubtful; see the notes after them.", "structure": {"cell": {"a": 8.827, "b": 4.147, "c": 9.121, "beta": 105.07}, "sites": [["Ba", "2e", 0.1887, 0.25, 0.2479], ["Cu", "2e", 0.0717, 0.25, 0.5805], ["Sb", "2e", 0.6688, 0.25, 0.1545], ["Se", "2e", 0.1117, 0.25, 0.8658], ["Se", "2e", 0.5512, 0.25, 0.8268], ["Se", "2e", 0.7861, 0.25, 0.4733]], "relaxed_in": "r²SCAN+rVV10", "starting_structure": "a calculated one from the Alexandria database"}, "values": {"refractive_index_at_long_wavelengths": 3.08, "electronic_permittivity": 9.51, "refractive_index_at_589_nm": 3.69, "refractive_index_at_589_nm_by_polarisation": {"at 31° from a": 3.41, "along b": 3.78, "at 46° from c": 3.86}, "birefringence_at_long_wavelengths": 0.172, "birefringence_at_589_nm": 0.446, "abbe_number": null, "onset_of_direct_absorption_at_1_per_μm_eV": 1.97, "onset_above_band_gap_eV": 0.6, "onset_of_direct_absorption_at_10_per_μm_eV": 2.54, "direct_absorption_at_589_nm_per_μm": 1.7, "efficiency_of_an_ideal_solar_cell_0.5_μm_thick_by_direct_absorption_percent": 19.8}, "ground_state": {"method": "r²SCAN+rVV10", "program": "dft", "energy_above_hull_meV_per_atom": 47, "magnetic_order": "none"}, "notes_on_the_results": {"notes": ["Every transition is moved up by 0.61 eV, which makes the least direct gap 1.39 eV, as in HSE06. That is also its band gap, to within 0.02 eV.", "The transition across r²SCAN+rVV10's least direct gap, at the zone-boundary point k = (0.5, 0, 0), is weak: its Kane energy 2|p|²/m is 0.02 eV, as a mean over polarisations. The first transition at that point whose mean Kane energy is 1 eV or more lies 1.28 eV higher.", "Direct absorption that is under 1 per μm, but can still matter in a thick piece, begins at the least direct gap of 1.39 eV.", "Some polarisation reaches 1 per μm at 1.60 eV, and at 2.08 eV all of them do, a spread of 0.48 eV. The first polarisation lies at 3° from a and the last at 4° from c, 67° apart.", "Up to 8 eV, the mean ε₂, smoothed by 0.1 eV, has a peak of 15 at 4.1 eV.", "Light of 589 nm lies above the direct gap, so the index there is the real part of a complex one, which we haven't tested and which can change fast with the wavelength. The mean index rises by 0.5049 from 656 to 486 nm, for an Abbe number of 5.3, which doesn't count, since the crystal absorbs at or near those wavelengths.", "Sunlight (AM1.5G) offers 33.9 mA/cm² above the band gap of 1.37 eV, of which a film 500 nm thick on a mirror, with no reflection at its front, absorbs 20.2. With only the radiative loss of a perfect absorber with that gap, a film's efficiency would be 19.8%.", "Spin–orbit coupling, which is left out, narrows the least direct gap by 0.13 eV, and may move the onsets by as much.", "The remaining notes are on the crystal's structure and ground state.", "The crystal lies 47 meV per atom above another structure of this formula, one built by analogy with a form of BaCuSbS₃, in space group Pbam."]}, "run_times": {"this_property": ["HSE06 single point with band energies (12 atoms, 48 k-points, bands at 2 k-points): 24 s on 16 vCPUs (AMD EPYC).", "r²SCAN+rVV10 single point with independent-particle optics (12 atoms, 100 k-points, 50-point k-mesh for the optics, 161 bands, k·p interpolation between the k-points): 31 s on 16 vCPUs (AMD EPYC).", "r²SCAN+rVV10 single point with independent-particle optics (12 atoms, 100 k-points, 1 k-point for the optics, 29 empty bands): 17 s on 16 vCPUs (AMD EPYC).", "Together these used 19 vCPU-minutes."]}}